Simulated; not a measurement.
{"title": "SiH₂Cl* → SiHCl* + H*, at the two atoms of one dimer (Ge–SiH₂Cl and Sn–Cl) on Ge(001)-2×1", "sort": "decomposition of an adsorbed fragment", "process": "epitaxy on Ge from the vapour, or its doping, pretreatment or contamination", "equation": "SiH₂Cl* → SiHCl* + H*", "surface": "Ge(001)-2×1: rows of dimers, eight to a cell. It is clean but for the reacting site. The site is the two atoms of one dimer (Ge and Sn), of which the first bears SiH₂Cl and the second Cl. In the equation, * marks a group on the surface.", "series": [{"series": "decomposition of an adsorbed fragment, as the site's atoms change (reaction: SiH₂Cl* → SiHCl* + H*; crystal: Ge; face: (001)-2×1; cover of the other sites: none; site: the two atoms of one dimer; other atom's group: Cl)", "what_changes": "the site's atoms", "here": "at the two atoms of one dimer (Ge–SiH₂Cl and Sn–Cl)"}, {"series": "decomposition of an adsorbed fragment, as the reaction changes (crystal: Ge; face: (001)-2×1; cover of the other sites: none; other atom's group: Cl; at the two atoms of one dimer (Ge–SiH₂Cl and Sn–Cl))", "what_changes": "the reaction", "here": "SiH₂Cl* → SiHCl* + H*"}], "method": {"slab": "The slab has 7 atomic layers, and was built at the bulk's r²SCAN+rVV10 lattice constants. Its lowest two layers are held, as is the underside's ending of H. The top's reconstruction and cover were chosen, and weren't tested against others. For this record DFT relaxed all but the 64 held atoms of the slab's 149 (SnGe₁₁₁SiH₃₄Cl₂), in a periodic cell of 16.00 by 16.00 Å at 90° (2.56 nm²) that is 25 Å high.", "dft": "Plane-wave PAW DFT in our DFT code, with a cutoff of 510 eV (around which the plane waves fade out), the single k-point (0.25, 0.25), Gaussian smearing of 0.02 eV and a dipole correction. Structures were converged on r²SCAN+rVV10's own forces, to 0.03 eV/Å unless a doubt says otherwise, by our optimiser, in which a learned potential only chooses the next point. Each energy is then a single point with a search for lower electronic states, magnetic ones included. The values in HSE06-D3(BJ), rev-vdW-DF2 and RPBE are such single points on r²SCAN+rVV10's structures, and not those methods' own minima or saddles. RPBE has no dispersion term, so can put a state that dispersion binds, as it does a large adsorbed molecule, far too high.", "search": "Paths were searched with the potential PET-MAD (PET-MAD-S 1.6, learned from r²SCAN without spin), with D3(BJ) added. From 7 choices of reacting atoms it relaxed 304 poses with the bonds half made, tried to climb from 27 of them to saddles, and drove the bonds from 30 other starts, and found 17 paths, repeats included. The choices were of these sorts: the group's H moves to a surface Ge atom that is two bonds from its site, and its Si atom bonds to a surface Sn atom that is bonded to its site; the group's H moves to a surface Ge atom that is two bonds from its site, and its Si atom bonds to a surface Ge atom that is two bonds from its site; the group's H moves to a surface Ge atom that is three or more bonds from its site, and its Si atom bonds to a surface Sn atom that is bonded to its site; the group's H moves to a surface Ge atom that is three or more bonds from its site, and its Si atom bonds to a surface Ge atom that is two bonds from its site. 5 of the lowest paths were then tried in DFT. A path, or another reaction altogether, may exist.", "zero_point_terms": "They are harmonic, from the vibrations of 13 atoms at and around the reacting bonds, with all the others held. Each is for r²SCAN+rVV10's own states, and needn't suit a method whose value is between others.", "warnings": "The optimiser's points go through the program's interface for dynamics, which can warn of a trajectory's energy whenever the search jumps to an unrelated structure. A real change of electronic state at a given structure shows against its single point, and is then listed as a doubt."}, "known_errors": ["This sort of step missed our check against measurements. Against a barrier that we estimated from the measured lifetime of SiH₃ on Si(001) and an assumed prefactor, with zero-point terms added and the lowest of our mechanisms, r²SCAN+rVV10 was 0.34 eV too low (36% of its size). On the same structures the error was 0.34 eV (37%) in HSE06-D3(BJ), 0.53 eV (56%) in rev-vdW-DF2, 0.40 eV (43%) in RPBE.", "In 94 random steps of this kind, a second search with two to four times the tries found a path more than 0.1 eV lower, or one with no barrier, in 6, where barriers averaged 1.0 eV. Six slower ones hadn't ended, and neither search can find a mechanism that wasn't among its routes.", "On our structures, mostly of non-metals, VASP's single points repeated 133 of r²SCAN+rVV10's barriers to 0.008 eV on average (1% of their mean size), and 159 reaction energies to 0.012 eV (1%). A finer k-mesh moved such values by under 0.01 eV on average (under 1%), and by 0.17 eV at most.", "Energies are electronic ones, extrapolated to no smearing, with no zero-point, thermal or entropy terms and no spin–orbit coupling. They hold for this slab and coverage, and the slab's size wasn't varied for this case."], "doubts": ["Some of these results are doubtful; see the notes after them."], "reacting_bonds": {"where_the_product's_search_began": "the group's H moves to a surface Ge atom that is two bonds from its site, and its Si atom bonds to a surface Ge atom that is two bonds from its site", "bonds_to_form": ["H149–Ge7", "Si146–Ge15"], "bonds_to_break": ["Si146–H149"]}, "outcome": "No path for this step was found, so the barrier is unknown. One search ended thus: “The search hadn't ended after 540 DFT calculations.” The surface after the step is the product that the potential put first, relaxed by DFT. The lowest product found is another.", "values": [{"quantity": "barrier", "definition": "No path was found.", "eV": null}, {"quantity": "reaction energy", "definition": "The energy of the surface after the step less that of the surface before the step. It's negative where the step releases energy.", "eV": {"r²SCAN+rVV10": 0.22, "HSE06-D3(BJ)": 0.38, "rev-vdW-DF2": 0.58, "RPBE": 0.52}, "agreement": "The slab's 3 methods with dispersion agree on the sign, and span 0.36 eV, or 164% of r²SCAN+rVV10's value. RPBE, without dispersion, has the same sign as r²SCAN+rVV10.", "zero_point_term_to_add_eV": {"r²SCAN+rVV10": -0.02}}, {"quantity": "reaction energy to the lowest product found", "definition": "The same equation's energy, to the lowest product of a separate search over sites and conformers, which was built by rule and relaxed by DFT. No path to that product was calculated. This case's series take this value. Its route or site, before it relaxed: the group's Si atom bridges to a Ge atom of the next dimer along the row, and what it loses takes that dimer's other atom. In it Ge15 is bonded to Si146, Ge27, Ge16 and Ge31; Ge16 is bonded to H148, Ge28, Ge32 and Ge15; Si146 is bonded to H149, Cl147, Ge11 and Ge15; H148 is bonded to Ge16.", "eV": {"r²SCAN+rVV10": -0.14, "HSE06-D3(BJ)": -0.06, "rev-vdW-DF2": 0.03, "RPBE": -0.02}, "agreement": "The slab's 3 methods with dispersion lie on both sides of zero, and span 0.17 eV, or 121% of r²SCAN+rVV10's value."}], "notes": ["The search met a form of the surface 0.09 eV below the one that it began from, and energies count from the lower. A state that doesn't share that form may be too high by about as much."], "states": {"about": "All of these are r²SCAN+rVV10's, unless a key names another method. An atom's number is its place in the cell, and a bonded neighbour is any atom within about 1.3 times the sum of the covalent radii, which at a saddle can be a mere contact. Energies count from the surface before the step, with any arriving gas far away. Stiff vibrations are the harmonic ones above 1300 cm⁻¹, of the atoms around the reacting bonds alone. Bader's charges are left out where their basins were doubtful, and on a slab with covalent bonds between like atoms, where their signs can mislead. Löwdin's are on another scale, and are too positive by the electrons that their orbitals miss, as their mean shows. Atoms' moments are Hirshfeld's. A slab's gap and edges are those of the whole thin slab at its k-points, surface states and underside included, so they aren't the material's own. Those points omit Γ, so they can overstate even the slab's gap, and serve only to compare states. The dipole is the whole cell's, and is positive where its positive end is on top.", "in_order": [{"state": "the surface before the step", "is": "a minimum", "energy_eV": 0.0, "lengths_Å": {"H149–Ge7": 5.76, "Si146–Ge15": 4.45, "Si146–H149": 1.48}, "stiff_vibrations_per_cm": [2221, 2238], "bonded_neighbours_Å": {"Ge7": "Ge8 2.52, Ge19 2.53, Ge23 2.53", "Ge15": "Ge16 2.52, Ge31 2.53, Ge27 2.53", "Si146": "H149 1.48, H148 1.48, Cl147 2.08, Ge11 2.37", "H149": "Si146 1.48"}, "loewdin_charges_e": {"Ge7": -0.09, "Ge15": -0.09, "Si146": 0.66, "H149": -0.06, "mean of all atoms": 0.03}, "gap_eV": {"r²SCAN+rVV10": 0.78, "HSE06-D3(BJ)": 1.14}, "band_edges_from_the_vacuum_eV": {"r²SCAN+rVV10": {"highest_filled": -5.29, "lowest_empty": -4.51}, "HSE06-D3(BJ)": {"highest_filled": -5.4, "lowest_empty": -4.27}}, "dipole_e_Å": -0.33}, {"state": "the surface after the step", "is": "a minimum", "energy_eV": 0.22, "lengths_Å": {"H149–Ge7": 1.54, "Si146–Ge15": 2.45, "Si146–H149": 6.14}, "stiff_vibrations_per_cm": [2056, 2142], "bonded_neighbours_Å": {"Ge7": "H149 1.54, Ge19 2.47, Ge23 2.47, Ge8 2.51", "Ge15": "Si146 2.45, Ge27 2.46, Ge31 2.51, Ge16 2.52", "Si146": "H148 1.49, Cl147 2.06, Ge11 2.44, Ge15 2.45", "H149": "Ge7 1.54"}, "loewdin_charges_e": {"Ge7": 0.11, "Ge15": -0.03, "Si146": 0.57, "H149": -0.01, "mean of all atoms": 0.03}, "moments_muB": {"cell": 0.0, "Ge8": 0.53, "Ge16": -0.52}, "gap_eV": {"r²SCAN+rVV10": 0.63, "HSE06-D3(BJ)": 0.97}, "band_edges_from_the_vacuum_eV": {"r²SCAN+rVV10": {"highest_filled": -5.25, "lowest_empty": -4.62}, "HSE06-D3(BJ)": {"highest_filled": -5.36, "lowest_empty": -4.39}}, "dipole_e_Å": -0.45}]}, "structures": {"about": "Positions in Å of the reacting groups and the atoms that hold them, with the vacuum along +z. The slab is periodic in its plane, so two bonded atoms may be printed a cell apart. The minima and saddles are r²SCAN+rVV10's.", "the surface before the step": "Ge7 8.56 4.01 15.74; Ge8 10.95 3.89 14.93; Ge11 8.43 8.00 15.32; Ge15 8.56 11.99 15.74; Ge16 10.94 12.11 14.93; Ge19 8.07 2.13 14.13; Ge23 8.08 5.89 14.11; Ge27 8.08 10.11 14.11; Ge31 8.07 13.87 14.13; Si146 7.52 8.03 17.51; Cl147 5.48 8.40 17.34; H148 7.67 6.73 18.20; H149 8.07 9.13 18.34", "the surface after the step": "Ge7 8.78 4.02 15.39; Ge8 11.29 3.92 15.38; Ge11 8.59 8.22 15.42; Ge15 8.78 11.75 15.35; Ge16 11.29 12.02 15.36; Ge19 8.08 2.03 14.10; Ge23 8.05 6.07 14.21; Ge27 8.18 9.98 13.76; Ge31 8.03 -2.13 14.24; Si146 7.82 10.06 16.84; Cl147 8.18 10.05 18.86; H148 6.34 10.15 16.65; H149 8.24 3.94 16.83"}, "notes_on_the_results": {"doubts": ["A further relaxation, which began with an unpaired electron on each lone dangling bond, lowered the surface after the step by 0.10 eV in r²SCAN+rVV10, and the values use that form. The way to it wasn't calculated, and any other state with two such bonds may be too high by about as much."]}, "run_times": ["relaxations with the learned potential PET-MAD and D3(BJ) (149 atoms): 53 s on 8 vCPUs (AMD EPYC).", "r²SCAN+rVV10 relaxation in our DFT code, with the learned potential PET-MAD choosing the steps, 14 runs (149 to 151 atoms): 151 to 1,048 s each on 16 vCPUs (AMD EPYC, Intel Xeon).", "r²SCAN+rVV10 single point in our DFT code, with a search for lower electronic states, 13 runs (149 atoms): 289 to 653 s each on 16 vCPUs (AMD EPYC, Intel Xeon).", "search for the step's paths with the learned potential PET-MAD and D3(BJ), 2 runs (149 atoms): 2,636 to 5,503 s each on 16 vCPUs (Intel Xeon).", "r²SCAN+rVV10 search for saddles and their ends in our DFT code, with the learned potential PET-MAD choosing the steps, 2 runs (149 atoms): 23,474 to 23,705 s each on 16 vCPUs (AMD EPYC).", "search for the lowest product with the learned potential PET-MAD and D3(BJ) (149 atoms): 588 s on 16 vCPUs (AMD EPYC).", "rev-vdW-DF2 single point in our DFT code, with a search for lower electronic states, 3 runs (149 atoms): 366 to 553 s each on 16 vCPUs (AMD EPYC, Intel Xeon).", "RPBE single point in our DFT code, with a search for lower electronic states, 3 runs (149 atoms): 141 to 526 s each on 16 vCPUs (AMD EPYC, Intel Xeon).", "HSE06-D3(BJ) single point in our DFT code, with a search for lower electronic states, 3 runs (149 atoms): 40 to 46 s each on one H100.", "r²SCAN+rVV10 force constants by finite differences in our DFT code, 2 runs (149 atoms): 2,867 to 6,163 s each on 16 vCPUs (AMD EPYC, Intel Xeon)."]}